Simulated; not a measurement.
{"formula": "C24H20Cl2N4", "space_group": "P-1", "property": "Bader charges", "method": {"name": "r²SCAN+rVV10, with Bader's analysis of the density", "program": "our DFT code", "known_error": "In our tests on over 100 crystals, our DFT code's and VASP's mean charges of an element differed by 0.01 e in the median, and by about 0.3 e at most, in perchlorates, where our DFT code's match a calculation with all the electrons."}, "notes": ["Sites are numbered by element in the order of the structure's list, and are given only where an element's atoms differ by 0.05 e or more.", "A Bader charge is not an oxidation state: in a salt it's usually smaller, and in an alloy it also counts how the atoms share the space.", "Our own script averages the atoms' charges, and gives any maximum of the density on a bond between two like atoms of a non-metal or metalloid to those atoms.", "The remaining notes are on the crystal's structure and ground state.", "In a crystal of molecules, the gap in r²SCAN+rVV10 was typically 35 to 45% narrower than by G₀W₀ in our tests."], "structure": {"cell": {"a": 4.2, "b": 7.043, "c": 16.862, "alpha": 84.42, "beta": 85.28, "gamma": 76.84}, "sites": [["C", "2i", 0.0316, 0.2781, 0.329], ["C", "2i", 0.0251, 0.8941, 0.6995], ["C", "2i", 0.1156, 0.5471, 0.7107], ["C", "2i", 0.1913, 0.8113, 0.0725], ["C", "2i", 0.23, 0.2725, 0.3969], ["C", "2i", 0.3021, 0.5444, 0.7763], ["C", "2i", 0.3409, 0.4421, 0.0933], ["C", "2i", 0.3302, 0.728, 0.8004], ["C", "2i", 0.3628, 0.6259, 0.1168], ["C", "2i", 0.446, 0.4062, 0.4953], ["C", "2i", 0.4583, 0.3696, 0.8187], ["C", "2i", 0.489, 0.2694, 0.1333], ["H", "2i", -0.0106, 0.2161, 0.9653], ["H", "2i", 0.083, 0.4112, 0.691], ["H", "2i", 0.1977, 0.4388, 0.0429], ["H", "2i", 0.0673, 0.9181, 0.1142], ["H", "2i", 0.3649, 0.8774, 0.0334], ["H", "2i", 0.2887, 0.3748, 0.5479], ["H", "2i", 0.3519, 0.127, 0.4222], ["H", "2i", 0.3399, 0.7168, 0.5072], ["H", "2i", 0.4355, 0.2312, 0.7989], ["H", "2i", 0.4651, 0.1292, 0.116], ["N", "2i", 0.1919, 0.9006, 0.7604], ["N", "2i", 0.2575, 0.4282, 0.4255], ["Cl", "2i", 0.1306, 0.88, 0.3516]], "relaxed_in": "r²SCAN+rVV10", "starting_structure": "a measured one from the Crystallography Open Database"}, "values": {"mean_charges_e": {"C": 0.19, "H": 0.05, "N": -1.27, "Cl": -0.23}, "charges_of_unlike_sites_e": {"C1": 0.02, "C2": 0.77, "C3": -0.01, "C4": -0.02, "C5": 0.75, "C6": 0.0, "C7": -0.04, "C8": 0.51, "C9": 0.0, "C10": 0.36, "C11": -0.03, "C12": -0.03, "H1": 0.01, "H2": 0.12, "H3": 0.04, "H4": 0.05, "H5": 0.01, "H6": 0.06, "H7": 0.06, "H8": 0.01, "H9": 0.08, "H10": 0.06, "N1": -1.3, "N2": -1.23}, "mean_basin_volumes_Å3": {"C": 9.4, "H": 6.7, "N": 15.1, "Cl": 29.4}}, "ground_state": {"method": "r²SCAN+rVV10", "program": "our DFT code", "energy_above_hull_meV_per_atom": 251, "magnetic_order": "none"}, "notes_on_the_results": {"notes": ["The remaining notes are on the crystal's structure and ground state.", "Its volume ends 8% smaller than in the measured structure from which it began. The calculation leaves out thermal and zero-point expansion."]}, "run_times": {"this_property": ["Our DFT code, r²SCAN+rVV10 single point with Bader charges (50 atoms, 84 k-points): 33 s on 16 vCPUs (AMD EPYC)."]}}